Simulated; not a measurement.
{"formula": "Ti5MnSn3", "space_group": "P6_3/mcm", "property": "Mössbauer parameters", "of": {"nucleus": "119Sn"}, "method": {"name": "r²SCAN", "program": "dft", "known_error": "In our tests its isomer shifts missed 27 measured ones by 0.12 mm/s on average, and its splittings were typically a quarter off, and too large for tin(II)."}, "notes": ["The parameters are for atoms at rest. Velocities are for the γ ray of 23.87 keV. The splitting has the sign of eQVzz, for the excited level's tabulated quadrupole moment Q of −132 mb (Stone, IAEA, INDC(NDS)-0833, 2021).", "The hyperfine field rests on the calculated magnetic order, leaves out its orbital and dipolar parts, and isn't given as a value. At Sb in Pd₂MnSb it was 15% too large (Phys. Rev. C 13, OSTI 7362589).", "The isomer shift is against CaSnO₃ or SnO₂, from the density at the nucleus by a straight line that is fitted to the measured shifts of 27 sites. How well it ranks similar crystals hasn't been tested.", "Spin–orbit coupling is left out, which can move the gradients at and beside Sn. In our tests it moved some heavy elements' by next to nothing, and Bi's in Bi₂Se₃ by over half.", "The gradients are those of the magnetic state, whose order, uneven filling of the orbitals or slight distortion can give a site a gradient or an asymmetry that the structure's symmetry forbids.", "A range runs over a site's atoms, which the magnetic state makes differ.", "The remaining notes are on the crystal's structure and ground state.", "r²SCAN can give a metal moments that are too large, or that the real one lacks, and can choose the wrong order."], "structure": {"cell": {"a": 8.215, "c": 5.498}, "sites": [["Ti", "4d", "1/3", "2/3", 0], ["Ti", "6g", 0.2528, 0, 0.25], ["Mn", "2b", 0, 0, 0], ["Sn", "6g", 0.609, 0, 0.25]], "relaxed_in": "r²SCAN", "starting_structure": "a calculated one from the Materials Project"}, "values": {"sites": {"Sn": {"isomer_shift_mm_per_s": 1.72, "quadrupole_splitting_mm_per_s": 1.15, "Vzz_1e21_V_per_m2": -13.6, "asymmetry": {"from": 0.37, "to": 0.44}, "Vzz_axis": "at right angles to c", "contact_hyperfine_field_T": null}}}, "ground_state": {"method": "r²SCAN", "program": "dft", "energy_above_hull_meV_per_atom": 16, "magnetic_order": "antiferromagnetic"}, "notes_on_the_results": {"notes": ["At Sn the calculation gives a contact hyperfine field of size 15.9 to 23.3 T.", "By Löwdin's projections, Sn's valence shell holds 1.40 s and 3.28 p electrons, of which the p orbital along the axis of Vzz holds 1.18 electrons, and the two across it 1.05 each on average. These counts move charge from anions to cations, so they compare only between sites with like neighbours, and to about 0.03 electron. In our tests an imbalance of under 0.2 electron followed the gradient poorly. In a few test crystals an s electron was worth about +3.6 mm/s of shift, and a p electron −0.4."]}, "run_times": {"this_property": ["r²SCAN single point with electric field gradients, 2 runs (36 atoms, spin-polarised): 2.2 min (108 k-points) and 2.8 min (168 k-points) on 16 vCPUs (AMD EPYC).", "r²SCAN single point (36 atoms, 162 k-points, spin-polarised): 4.0 min on 16 vCPUs (AMD EPYC).", "Together these used 2.4 vCPU-hours."]}}